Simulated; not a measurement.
{"property": "capture of carriers at a defect's level", "host": "β-Si₃N₄", "formula": "Si3N4", "space_group": "P6_3/m", "defect": "an interstitial Ag", "symbol": "Ag_i", "level": "(-1/-2)", "series": ["Capture at the levels of Ag_i in β-Si₃N₄", "Capture at the (-1/-2) level of Ag_i in β-Si₃N₄, alone and with a neighbouring defect", "Capture at the (-1/-2) level of interstitials in β-Si₃N₄", "Capture at the (-1/-2) level of interstitial Ag, in several hosts"], "method": "Every value is calculated by DFT, and not measured, in our plane-wave PAW DFT code. Each is under its method's name: the screened hybrid HSE06; DD-r²SCAN, which is r²SCAN with a share of 1/ε∞ = 0.248 of unscreened exact exchange; the middle-range hybrid HISS; or plain r²SCAN, whose gap is too narrow. The cell has 168 sites, on r²SCAN's lattice, with one mean-value k-point and smooth cutoffs centred on 480 eV (HSE06 and HISS) and 510 eV (DD-r²SCAN and r²SCAN). Each charge's start came from a search of many sites, shapes and spins in r²SCAN and HSE06. HSE06 relaxed those starts. To find two states that a downhill path joins, one charge's structure is then given the other charge and relaxed. Each method relaxed both states at those spins, and followed each along the line through the minima, with closed shells kept unpolarised. Lower electronic states were searched for at both minima's structures, and not at the other points. The points take a looser SCF tolerance than the default, which moved a test's energy by under 0.2 meV. Where the carrier leaves its orbital on the defect, the difference of the two curves is extended as a straight line. Levels have Kumagai and Oba's correction (Phys. Rev. B 89, 195205), and count from that method's own band edges. The ions beyond the cell are added, as a second vibration that a point charge displaces, to the relaxation energies, Huang–Rhys factors, light, barriers and cross-sections. Cross-sections follow Alkauskas, Yan and Van de Walle (Phys. Rev. B 90, 075202), on each method's anharmonic curves. All take HSE06's electron–phonon coupling with the bands within 26 meV of the edge, uncorrected for the cell's charge, and a point charge's Sommerfeld factor at HSE06's harmonic mean mass. That analysis is by our own code. There is no spin–orbit coupling, dispersion term, vibrational entropy or narrowing of the gap by vibrations.", "lab_check": {"result": "This kind missed most of the marks that were set before it was compared with measurements. Only its levels passed. The figures are HSE06's, mostly for Si, Ge and GaN, and no gate oxide or silicon nitride was checked.", "levels": "Passed in HSE06 and DD-r²SCAN, and missed in the other two. 55 of 57 were found, and missed by 0.13 eV on average (10% of the gap), and by up to 0.67. DD-r²SCAN's missed by 0.13, HISS's by 0.18 and r²SCAN's by 0.28. Differences within a host missed by 0.14 eV, which is 90% of their mean size, though those over 0.2 eV had the right sign in 93% of pairs. The only three in oxides (Ga₂O₃ and ZnO) were all about 0.4 eV too shallow (34 to 71% of their depth). HSE06's gaps of GaN and AlN are 8% too narrow, and the other hybrids' 5 to 16% too wide. Oxides' gaps may be further off.", "relaxation_energies": "Missed. 20 were too large by 0.17 eV on average (53% of the measured mean), as an offset and not a factor, and the other hybrids' were larger still. In GaN about 0.07 eV of that comes from how the measured ones are defined. Changes within a host were good to 28%, and those over 0.1 eV had the right sign in 96% of pairs. Ten phonon energies were 37% too low, largely as they leave out the ions beyond the cell.", "light": "Missed. All 16 energies were too low, by 0.45 eV on average (17%; DD-r²SCAN's missed by 12% and HISS's by 11%) and by up to 1.3 in ZnO, though changes over 0.2 eV within a host all had the right sign. Ten widths in GaN were within 11% on average, but their order was unreliable.", "cross_sections": "Missed badly. 30 of 44 got a value. The 16 that release under three times their relaxation energy were off by a median factor of 10, and by up to 10⁵. The other 14 were off by a median factor of about 6,000, and by up to 10¹⁰ or more, nearly all too low, as were all 7 at attractive centres.", "barriers": "Missed. The cross-sections' own had a value for only 11, which missed by 0.02 eV on average, or as much as their size. Of the 16 classical barriers on the curves, 8 were under 0.1 eV, and the rest were 0.12 to 2.3 eV. So a high barrier or a small cross-section here doesn't show that the real capture is slow."}, "known_error": "A random sample, of 69 levels of 25 defects, was repeated in HSE06 in a cell about twice as large, at one k-point. In gaps over 2 eV the levels moved by 0.3% of the gap on average, the relaxation energies by 1.5% of their mean and the barriers by 5% of theirs. In narrower gaps those were 1.3%, 7% and 27%, the last mostly in a few cases. Cross-sections typically moved under twofold, but at worst by over 10⁵ (in Ge). By the later, fuller set of those repeats, about one in nine distances between the minima, and one in seven Huang–Rhys factors, moved by 10% or more. Searching 26 crossings in all coordinates changed their barriers by about 20% of their mean, and lowered 5 by over 0.1 eV. In a small cell, VASP's HSE06 repeated 172 sums of the two relaxation energies to 0.3% of their mean in the wider gaps, and to 0.5% in the narrower. In one more it ended in another electronic state, and was 55% higher. A barrier that rests on an extended curve is rough. Searching 47 defects again, with three times the random moves, found a state that was over 0.1 eV lower at 5 of their 154 stable charges (3%), all in oxides.", "definitions": "Q is the mass-weighted distance along the straight line from the higher charge's minimum (x = 0) to the lower's (x = 1). A charge's relaxation energy is its energy at the other's structure above its own minimum. Its phonon energy is from the cell's curvature along Q about that minimum, and its Huang–Rhys factor counts the phonons in its relaxation. A barrier on the curves is the least classical energy at which the two states meet, with the carrier at its band's edge. Tunnelling or a crossing off the line can make a real activation energy far lower, and a repulsive centre's field adds to it. Marcus's is (released − λ)²/4λ, for the mean relaxation energy λ, where the two are within twofold. A capture is inverted if it releases more than the final charge's relaxation energy. Light's energies are vertical ones, between the level and that band's edge. They're given where they lie in the gap and both charges keep the carrier on the defect, and don't show that it glows. A width is at half height, for a Gaussian. It takes one vibration along the line for all those in the cell, and so is narrower than they would give wherever soft and stiff ones both take part. A cross-section is for direct capture by many phonons alone, into one final structure, and is the coefficient over √(3kT/m), with the density-of-states mass. It leaves out capture through excited or hydrogen-like states, other vibrations, Auger capture and light, so a real one can be far larger. The carrier is taken to be in its band, though many oxides trap holes by themselves. A host's atom between the sites, with an empty site beside it, has sometimes just swung aside by about 1 Å, with its bonds whole. A small v is a vacancy.", "notes_with_values_in_HSE06_unless_they_name_another_method": ["Some of these results are doubtful; see the notes after them."], "band_gap_eV": {"HSE06": 5.77, "DD-r²SCAN": 6.95, "HISS": 6.62, "r²SCAN": 4.99}, "level_above_valence_band_eV": {"HSE06": 5.35, "DD-r²SCAN": 6.01, "HISS": 6.09, "r²SCAN": 4.75}, "distance_between_the_minima_u½Å": {"HSE06": 4.87, "DD-r²SCAN": 4.96, "HISS": 5.06, "r²SCAN": 4.89}, "longest_move_of_an_atom_Å": {"HSE06": 0.59, "DD-r²SCAN": 0.6, "HISS": 0.61, "r²SCAN": 0.61}, "part_of_each_relaxation_energy_from_ions_beyond_the_cell_eV": 0.21, "states": [{"charge": -1, "net_spin_μB": 0, "structure_in_HSE06": "One Ag lies between the sites, with 9 N at 2.48 to 2.99 Å and 3 Si at 2.50 to 2.71 Å. Only an atom's twelve nearest neighbours are counted, and others may be as near as the last.", "relaxation_energy_eV": {"HSE06": 1.44, "DD-r²SCAN": 1.59, "HISS": 1.62, "r²SCAN": 1.54}, "phonon_energy_meV": {"HSE06": 37, "DD-r²SCAN": 39, "HISS": 40, "r²SCAN": 37}, "Huang_Rhys_factor": {"HSE06": 35.0, "DD-r²SCAN": 38.0, "HISS": 37.0, "r²SCAN": 37.0}}, {"charge": -2, "net_spin_μB": 1, "structure_in_HSE06": "One Ag lies between the sites, with 7 N at 2.55 to 2.98 Å and 5 Si at 2.63 to 2.92 Å. Of the host's other atoms, these have drawn together: Si–Si from 2.91 to 2.37 Å and Si–N from 3.11 to 1.93 Å. Only an atom's twelve nearest neighbours are counted, and others may be as near as the last.", "relaxation_is_a_rough_one_from_an_extended_curve_in": "HSE06, DD-r²SCAN, HISS and r²SCAN", "relaxation_energy_eV": {"HSE06": 2.43, "DD-r²SCAN": 2.67, "HISS": 2.64, "r²SCAN": 2.18}, "phonon_energy_meV": {"HSE06": 45, "DD-r²SCAN": 44, "HISS": 45, "r²SCAN": 44}, "Huang_Rhys_factor": {"HSE06": 51.0, "DD-r²SCAN": 57.0, "HISS": 55.0, "r²SCAN": 47.0}}], "electron_capture": {"reaction": "Ag_i(-1) + e⁻ → Ag_i(-2)", "centre": "repulsive", "energy_released_eV": {"HSE06": 0.41, "DD-r²SCAN": 0.94, "HISS": 0.53, "r²SCAN": 0.23}, "barrier_rests_on_an_extended_curve_in": "DD-r²SCAN", "Marcus's_barrier_eV": {"HSE06": 0.3, "DD-r²SCAN": 0.17, "HISS": 0.3, "r²SCAN": 0.35}, "absorbed_light_that_frees_the_carrier_eV": {"HSE06": 1.86, "DD-r²SCAN": 2.53, "HISS": 2.15, "r²SCAN": 1.77}, "direct_multiphonon_cross_section_at_300_K_cm²": {"HSE06": "under 1e-24", "DD-r²SCAN": 1e-23, "HISS": "under 1e-24", "r²SCAN": "under 1e-24"}, "in_HSE06": {"coupling_eV_per_u½Å": 0.023, "coupling_taken_at": "Ag_i(-2)", "Sommerfeld_factor_at_300_K": 0.0019}}, "hole_capture": {"reaction": "Ag_i(-2) + h⁺ → Ag_i(-1)", "centre": "attractive", "energy_released_eV": {"HSE06": 5.35, "DD-r²SCAN": 6.01, "HISS": 6.09, "r²SCAN": 4.75}, "barrier_on_the_curves_eV": {"HSE06": "over 2.5", "DD-r²SCAN": "over 2.5", "HISS": "over 2.5", "r²SCAN": "over 2.5"}, "Marcus's_barrier_eV": {"HSE06": 1.51, "DD-r²SCAN": 1.77, "HISS": 1.84, "r²SCAN": 1.13}, "emitted_light_eV": {"HSE06": 3.91, "DD-r²SCAN": 4.42, "HISS": 4.47, "r²SCAN": 3.22}, "its_width_at_0_K_eV": {"HSE06": 0.43, "DD-r²SCAN": 0.43, "HISS": 0.43, "r²SCAN": 0.44}, "doubts_on_the_cross_section": "In HSE06 the capture releases over three times its relaxation energy, where one vibration gives far too little, and other routes usually take over. An attractive centre often captures much faster through its hydrogen-like states.", "direct_multiphonon_cross_section_at_300_K_cm²": {"HSE06": "under 1e-24", "DD-r²SCAN": "under 1e-24", "HISS": "under 1e-24", "r²SCAN": "under 1e-24"}, "in_HSE06": {"coupling_eV_per_u½Å": 0.014, "coupling_taken_at": "Ag_i(-2)", "Sommerfeld_factor_at_300_K": 41.0}}, "agreement_between_methods": {"the_level_lies": {"in the gap's upper half": "HSE06, DD-r²SCAN, HISS and r²SCAN"}, "the_lower_barrier_on_the_curves_is": {"the electron's": "HSE06, DD-r²SCAN, HISS and r²SCAN"}, "the_electron's_capture_is": {"not inverted": "HSE06, DD-r²SCAN, HISS and r²SCAN"}, "the_hole's_capture_is": {"inverted": "HSE06, DD-r²SCAN, HISS and r²SCAN"}, "range_of_λ_among_the_hybrids_as_percent_of_its_mean": 9}, "atoms_in_HSE06": {"orbital_that_takes_the_carrier": "By Löwdin's projections at x = 0.4 and one k-point, which can make like atoms differ, it has 20% on Si2 (mostly p), 20% on Si3 (mostly p) and 12% on N1 (mostly p), and 7% on the half of the atoms that is furthest from the defect.", "bonds_and_near_distances_that_change_most_Å_from_-1_to_-2": ["Si4–N1 2.722 → 1.931", "Si2–Si3 2.890 → 2.373", "Si2–N1 1.736 → 1.918", "Si3–N1 1.735 → 1.915", "Si4–N2 1.773 → 1.942", "Si1–Ag1 2.495 → 2.626"], "columns": "atom | place at x = 0, in Å from the defect's middle | move to x = 1, in Å | moments at x = 0 and 1, in μB | Bader charges likewise", "nearest_atoms": ["Ag1 | 0.00 0.00 0.00 | -0.11 -0.17 0.00 | 0.00 0.14 | -0.43 -0.14", "Si1 | 0.22 -2.49 0.00 | 0.04 -0.29 0.00 | 0.00 0.05 | 2.93 3.07", "N1 | -1.57 -2.27 0.01 | 0.08 -0.58 0.00 | 0.00 0.08 | -2.38 -2.36", "Si2 | -2.23 -1.57 -1.44 | 0.09 0.07 0.26 | 0.00 0.17 | 3.17 2.51", "Si3 | -2.23 -1.57 1.45 | 0.09 0.07 -0.26 | 0.00 0.17 | 3.17 2.52", "Si4 | -1.54 -5.00 0.01 | 0.01 0.21 0.00 | 0.00 0.01 | 3.18 3.17", "N2 | -1.38 -6.76 0.01 | 0.02 0.04 0.00 | 0.00 0.00 | -2.38 -2.35"]}, "curves_in_HSE06": {"columns": "x | Q in u½Å | the cell's energy in eV above its own minimum, of Ag_i(-1) | of Ag_i(-2). Brackets mark a point that the curve leaves out, as one charge's electrons are changing their state there or before it, and a dash one that wasn't obtained.", "points": ["-0.73 | -3.57 | 2.609 | (3.724)", "-0.55 | -2.68 | 1.413 | (2.561)", "-0.37 | -1.81 | 0.616 | (1.782)", "-0.20 | -0.99 | 0.177 | (1.352)", "0.00 | 0.00 | 0.000 | (1.177)", "0.20 | 0.97 | 0.143 | (1.304)", "0.40 | 1.95 | 0.490 | 0.980", "0.60 | 2.92 | 0.838 | 0.523", "0.80 | 3.90 | 1.015 | 0.165", "1.00 | 4.87 | 1.237 | 0.000", "1.20 | 5.84 | 1.895 | 0.273", "1.28 | 6.26 | 2.429 | 0.627", "1.40 | 6.83 | 3.499 | 1.443", "1.51 | 7.36 | 4.955 | 2.658"]}, "host_crystal": {"primitive_cell_Å": ["0.0000 0.0000 -2.9061", "3.8027 -6.5865 0.0000", "-7.6055 0.0000 0.0000"], "supercell_matrix": [[0, 2, 1], [0, 1, -1], [-4, -1, 0]], "nearest_image_Å": 13.2, "means_over_directions_in_r²SCAN": {"optical_permittivity": 4.02, "static_permittivity": 7.75, "mean_longitudinal_optical_phonon_meV": 130}, "masses_of_one_band_and_valley_in_HSE06": {"electron": {"density_of_states": 0.71, "harmonic_mean": 0.47}, "hole": {"density_of_states": 1.0, "harmonic_mean": 0.96}}}, "notes_on_the_results": {"notes_with_values_in_HSE06_unless_they_name_another_method": ["Ag_i(-2) is never the lowest charge (a negative U), by at least 0.06 eV: -1 and -3 are equal at 5.29 eV from the valence band's edge.", "In HISS and r²SCAN an atom moves by over 0.6 Å, so one straight vibration describes the change only roughly.", "In r²SCAN the bound on the hole's barrier holds only on this straight line. Two parabolas with the mean relaxation energy would cross at under half that height, so a bent path may be far lower."]}, "run_times": ["HSE06 relaxation and search for lower electronic states in our DFT code, 3 runs (169 atoms): 18 to 27 s each on one H200.", "HSE06 in our DFT code: both charges' relaxations, the points of both curves, and the searches for lower electronic states (169 atoms): 151 s on one H200.", "HSE06 relaxation of the perfect supercell, and band edges in the primitive cell, in our DFT code (168 atoms): 27 s on one H200.", "HSE06 electron–phonon couplings with the band edges in our DFT code (169 atoms): 61 s on one H200.", "DD-r²SCAN in our DFT code: both charges' relaxations, the points of both curves, and the searches for lower electronic states (169 atoms): 163 s on one H200.", "DD-r²SCAN relaxation of the perfect supercell, and band edges in the primitive cell, in our DFT code (168 atoms): 17 s on one H200.", "HISS in our DFT code: both charges' relaxations, the points of both curves, and the searches for lower electronic states (169 atoms): 185 s on one H200.", "HISS relaxation of the perfect supercell, and band edges in the primitive cell, in our DFT code (168 atoms): 37 s on one H200.", "r²SCAN in our DFT code: both charges' relaxations, the points of both curves, and the searches for lower electronic states (169 atoms): 515 s on 32 vCPUs (AMD EPYC).", "r²SCAN relaxation of the perfect supercell, and band edges in the primitive cell, in our DFT code (168 atoms): 12 s on 32 vCPUs (AMD EPYC)."]}